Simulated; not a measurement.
{"step": "CH2CCH* → CH2C* + CH*", "face": "TiN(100)", "about": "Part of a network of reactions for the thermal atomic layer deposition of TiN on itself. The slab was cut from the crystal at rev-vdW-DF2's lattice (a = 4.230 Å), and is 6.4 Å thick, with its lowest 50% of atoms held and N and Ti outermost. In rev-vdW-DF2 it had the lowest surface energy of 6 endings with the film's own formula, of 6 low-index faces that aren't polar, each in its smallest cell. In rev-vdW-DF2's tests of this slab with Cl, CO and an adatom, a finer k-mesh than the energies' moved an energy of adsorption by up to 0.03 eV (1.4%), a wider cell (where the site was the same) by 0.010 eV (0.5%), and more held layers by 0.12 eV (6.2%), where the percentages are of those energies' mean size. Its low work function can bring the program's warning of density in the vacuum, but 7.5 Å more vacuum moved the energies of NH₃, NH₂ and Br by under 0.001 eV (0.1% of their binding). Vibrations are taken on a rigid slab, so by the reduced mass the stretch of a bond to one of its N, other than H's, can be a quarter or more too low.", "method": "Plane-wave PAW DFT in our DFT code. rev-vdW-DF2 made the structures and vibrations, from starts that learned potentials proposed, and r²SCAN+rVV10, optB88-vdW and RPBE are single points on those structures. optB88-vdW is close kin to rev-vdW-DF2, so their agreement shows little, and RPBE has no dispersion, so it binds large fragments too weakly. A star marks what is adsorbed. Each fragment is alone in its cell on a clean face, where a film that grows is crowded and rough. Energies are electronic, with no zero-point energy unless they say so. The slab is Ti48N48, with its lowest 48 atoms held, in a cell of 1.07 nm² by 22.5 Å, with a dipole correction. Its k-mesh is 2×2 shifted for structures and 3×3 for energies, which are extrapolated from a Gaussian smearing of 0.2 eV. Each energy had a search for lower electronic states. rev-vdW-DF2's also tested for a magnet, and the other methods have spin only where it found one. Wavenumbers are with the slab held still, so by the reduced mass the stretch of a bond to one of its atoms is too low, by up to about half where that atom is much the lighter. Reactants and products are each at their lowest found, and apart, from runs that aren't among those timed here. Atoms count as bonded within 1.22 times the sum of their covalent radii plus 0.1 Å, and hollows of different stacking aren't told apart.", "search": "The learned potential PET-MAD began 18 scans and 40 guesses with the bonds half made, and refined the lowest, which it also tried at 24 other places. Another learned potential climbed from 32 copies of the lowest tops. DFT tried 1 of the lowest paths, and a lower one may exist. Moves between sites and conformers are taken to be faster than the step. One calculator jumped between all these structures, which is the likely cause of any warning on its trajectory's energy.", "known_errors": ["Against 15 barriers of small molecules on Ru, Rh, Ir and NiAl, derived from measurements (three are those of functionals that match molecular beams, one of them RPBE), the mean absolute error was 0.41 eV (46% of the mean size) in rev-vdW-DF2, 0.50 (55%) in r²SCAN+rVV10, 0.35 (39%) in optB88-vdW and 0.16 (18%) in RPBE. On average rev-vdW-DF2 put the 7 from the gas 0.56 eV (77%) too low, the 5 splittings on the surface 0.29 eV (31%) too low and the 3 recombinations 0.28 eV (22%) too high. In rev-vdW-DF2, 29 differences between them of over 0.2 eV (0.87 on average) were 58% off, and 86% had the right sign. So rev-vdW-DF2 missed our pass mark (0.2 eV and 25%, with differences under 50% off and 85% right in sign). RPBE met it. Trends between faces are barely tested. No measured case had a halogen, a precursor or a large ligand, or was on Mo or a silicide.", "A random 162 steps were searched again on PET-MAD alone, about three times as hard and from another seed. In rev-vdW-DF2 its top was over 0.1 eV lower (about 14% of a typical barrier) in 24, and that much higher in 11. Only 10 of the lower ones were converged saddles that lead to the products, and those were at most 0.5 eV lower.", "As a test of the program alone, VASP made r²SCAN+rVV10 single points on the same structures for 1099 steps of smaller fragments without spin. Its barriers differed from our DFT code's by a mean 0.004 eV (0.6% of their mean size), and by at most 0.03."], "outcome": "The top is a saddle that was converged on DFT's forces, with a negative curvature along its mode. DFT relaxations from its two sides gave the structures before and after it. Those could stop at 0.05 eV/Å, so either may be a shelf and no true minimum.", "top_above_the_reactants_eV": {"rev-vdW-DF2": 1.9, "r²SCAN+rVV10": 2.1, "optB88-vdW": 2.11, "RPBE": 2.3, "range": "0.40 eV, 19% of their mean size (0.21 eV without RPBE)"}, "reaction_energy_eV": {"rev-vdW-DF2": 1.54, "r²SCAN+rVV10": 1.63, "optB88-vdW": 1.7, "RPBE": 1.89, "range": "0.35 eV, 21% of their mean size (0.16 eV without RPBE)", "signs": "agree"}, "rates": {"about": "By transition-state theory, at kT/h over the highest in free energy of the top and the two sides, with no tunnelling, diffusion or count of equivalent paths. Where two fragments meet, a constant is per site, and is to be multiplied by both coverages. The adsorbate's atoms vibrate harmonically on a rigid slab, with imaginary modes and those under 50 cm⁻¹ raised to that, which understates the entropy of what is loosely bound.", "°C": [200, 300, 400], "forward": {"rev-vdW-DF2_zero_point_change_to_the_top_eV": 0.0, "rev-vdW-DF2_prefactor_over_the_top_at_300_°C_per_s": "5.1e+11", "log10_rate_constant_per_s": {"rev-vdW-DF2": [-8.4, -5.0, -2.5], "r²SCAN+rVV10": [-10.5, -6.7, -4.0], "optB88-vdW": [-10.7, -6.8, -4.1], "RPBE": [-12.7, -8.5, -5.5], "range": [4.3, 3.5, 3.0], "range_without_RPBE": [2.3, 1.8, 1.6]}}, "backward": {"rev-vdW-DF2_zero_point_change_to_the_top_eV": -0.01, "rev-vdW-DF2_prefactor_over_the_top_at_300_°C_per_s": "4.3e+12", "log10_rate_constant_per_s": {"rev-vdW-DF2": [8.9, 9.6, 10.0], "r²SCAN+rVV10": [7.8, 8.6, 9.2], "optB88-vdW": [8.3, 9.1, 9.6], "RPBE": [8.4, 9.1, 9.7], "range": [1.1, 1.0, 0.8], "range_without_RPBE": [1.1, 1.0, 0.8]}}}, "in_rev-vdW-DF2": {"apart": {"CH2CCH*": "C to 1 Ti (×2)", "CH*": "C to 1 N and 2 Ti", "CH2C*": "C to 1 N and 2 Ti; C to 1 Ti"}, "along_the_path": {"before": {"eV_against_the_top_on_the_structures_mesh": -0.79, "parting_C1–C3_Å": 1.46, "bonded": "C to 1 N and 2 Ti (×2); C to 1 Ti"}, "top": {"eV_against_the_top_on_the_structures_mesh": 0.0, "parting_C1–C3_Å": 2.05, "bonded": "C to 1 N and 2 Ti (×2); C to 1 Ti"}, "after": {"eV_against_the_top_on_the_structures_mesh": -0.33, "parting_C1–C3_Å": 3.16, "bonded": "C to 1 N and 2 Ti (×2); C to 1 Ti"}}, "at_the_top": {"bonds_to_the_slab_Å": {"C1–N(s)": [1.41], "C1–Ti(s)": [2.15, 2.31], "C3–N(s)": [1.39], "C3–Ti(s)": [2.07, 2.43], "C4–Ti(s)": [2.5]}, "own_bonds_Å": {"C1–H2": 1.1, "C3–C4": 1.4, "C4–H5": 1.09, "C4–H6": 1.1}, "bader_charge_e": -0.23, "bader_charges_e": {"C1": -0.1, "H2": 0.03, "C3": 0.07, "C4": -0.23, "H5": 0.01, "H6": -0.01}, "work_function_eV": {"clean": 3.17, "with_it": 3.37}, "d_band_centre_of_the_bonded_atoms_when_clean_eV": 0.79, "largest_move_of_a_slab_atom_Å": 0.2, "wavenumbers_cm-1": "178i 175 258 363 449 466 568 659 694 741 787 1029 1058 1298 1430 2960 2967 3081", "structure_Å": "C1 0.00 0.00 1.23; H2 -0.52 0.04 2.20; C3 1.24 -1.64 1.15; C4 1.92 -2.34 2.15; H5 1.35 -2.77 2.97; H6 2.97 -2.10 2.39; Ti(s) 1.47 0.87 -0.06; Ti(s) -0.40 -1.85 -0.09; N(s) -0.72 0.29 0.06; Ti(s) 2.21 -3.52 -0.04; N(s) 1.86 -1.30 -0.05"}}, "run_times": ["a search for a fragment's poses with the learned potential PET-MAD (102 atoms): 682 s on 16 vCPUs (Intel Xeon).", "a search for a step's saddles with the learned potential PET-MAD (102 atoms): 1,428 s on 16 vCPUs (AMD EPYC).", "rev-vdW-DF2 search for a saddle and its ends in our DFT code, with the learned potential PET-MAD choosing the steps (102 atoms): 403 s on 16 vCPUs (AMD EPYC).", "rev-vdW-DF2 relaxation of a slab in our DFT code (96 atoms): 72 s on 16 vCPUs (Intel Xeon).", "rev-vdW-DF2 single point on a slab in our DFT code, with a search for lower electronic states, 3 runs (96 to 102 atoms): 50 to 510 s each on 16 vCPUs (AMD EPYC, Intel Xeon).", "r²SCAN+rVV10 single point on a slab in our DFT code, with a search for lower electronic states, 2 runs (96 to 102 atoms): 131 to 462 s each on 16 vCPUs (AMD EPYC, Intel Xeon).", "optB88-vdW single point on a slab in our DFT code, with a search for lower electronic states, 2 runs (96 to 102 atoms): 57 to 105 s each on 16 vCPUs (AMD EPYC, Intel Xeon).", "RPBE single point on a slab in our DFT code, with a search for lower electronic states, 2 runs (96 to 102 atoms): 39 to 47 s each on 16 vCPUs (AMD EPYC, Intel Xeon).", "searches for saddles and their ends with a learned potential, and not DFT (102 atoms): 18 s on one shared H100.", "rev-vdW-DF2 force constants of an adsorbate by finite differences in our DFT code (102 atoms): 445 s on 16 vCPUs (AMD EPYC)."]}